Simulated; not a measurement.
{"formula": "Sm2Ti2O5S2", "space_group": "I4/mmm", "property": "point defect", "of": {"defect": "S vacancy"}, "method": {"name": "HSE06 supercell at one k-point, with the atoms held where r²SCAN left them after a search in PBEsol, and corrected for its size", "program": "VASP 6.6.1, with our DFT code for the band gap and the permittivities, and pydefect 0.10.1 for the correction", "known_error": "Seven anion vacancies' levels were 0.5 eV from measured ones on average."}, "notes": ["Charges from +2 to 0 were calculated, in a supercell of 99 atoms whose images lie 11.4 Å apart. There, at one mean-value k-point, away from Γ, VASP relaxed five defect structures with PBEsol, and then, with r²SCAN, the best at each charge that the defect held. A relaxation stops, often at its first step in the second functional, once it is predicted to gain under 4 meV more in the first or 8 meV in the second, and that gain is counted. One that runs out of steps may have up to 50 meV left. The size correction (after Kumagai and Oba) uses a static permittivity of 24 to 59 by axis.", "The remaining notes are on the crystal's structure and ground state.", "Sm is calculated as trivalent, with its 4f electrons held in the core, so their moment and levels are left out. Its PAW file is pslibrary's, regenerated with an added f projector that was set by agreement with VASP.", "Sm's empty 4f level may really lie below the conduction band, and narrow the gap.", "The gap in r²SCAN is typically 20 to 30% too narrow, by our tests."], "caution": "Some of these results are doubtful; see the notes after them.", "structure": {"cell": {"a": 3.816, "c": 23.136}, "sites": [["Sm", "4e", 0, 0, 0.3344], ["Ti", "4e", 0, 0, 0.0776], ["O", "2a", 0, 0, 0], ["O", "8g", 0, 0.5, 0.0972], ["S", "4e", 0, 0, 0.2038]], "relaxed_in": "r²SCAN", "starting_structure": "a measured one from the Crystallography Open Database"}, "values": {"host_band_gap_eV": 1.98, "stable_charges": [2, 1, 0], "further_charges_may_be_stable": true, "transition_levels": [{"charges": "+2/+1", "above_valence_band_eV": null, "below_conduction_band_eV": null}, {"charges": "+1/0", "above_valence_band_eV": null, "below_conduction_band_eV": null}]}, "ground_state": {"method": "r²SCAN", "program": "our DFT code", "energy_above_hull_meV_per_atom": 0, "magnetic_order_without_4f_moments": "none"}, "notes_on_the_results": {"notes": ["VASP then ran HSE06 on two of the defect's structures and on the perfect cell, with the atoms held. Those are the states that were stable in r²SCAN or might become so, and the hybrid hasn't tested any other charge. The valence-band top is the perfect cell's highest level, moved by r²SCAN's step from its k-point to the true top, and the gap of 2.0 eV is HSE06's by our DFT code. The 4f electrons of Sm are held in the core, so any band edge, level or trapping that they would bring is left out.", "A carrier is widely spread in the hybrid. In so small a cell its exchange with itself and the size correction then make its level too deep, so that isn't settled.", "As the Fermi level rises through the gap, the defect's charge goes from +2 to +1, then 0. (+2/+1) isn't settled, and came out 1.83 eV above the valence-band top and 0.15 eV below the conduction-band bottom. (+1/0) isn't settled: at a charge of 0, a further electron may well be held like the one before it, but this method can't show by how much. It isn't known whether the defect can turn negative.", "Counting from the valence-band top, the study from r²SCAN's energies, in the same gap, has (+2/+1) shallow, about 0.025 eV from the conduction-band bottom by a hydrogen-like model; (+1/0) shallow, under 0.01 eV from the conduction-band bottom by a hydrogen-like model.", "At a charge of +2, its 5 nearest Sm (at first 2.84 to 3.02 Å away) move about 0.1 Å outwards, its nearest Ti (at first 2.92 Å away) moves about 0.05 Å outwards, its 4 nearest O (at first 3.12 Å away) move about 0.15 Å inwards, and its 4 nearest S (at first 3.44 Å away) move about 0.15 Å inwards. At a charge of +1, with one unpaired electron and 78% of the atoms' spin on eight Ti, its 5 nearest Sm (at first 2.84 to 3.02 Å away) move about 0.1 Å outwards, its nearest Ti (at first 2.92 Å away) moves about 0.05 Å outwards, its 4 nearest O (at first 3.12 Å away) move about 0.15 Å inwards, and its 4 nearest S (at first 3.44 Å away) move about 0.15 Å inwards.", "At a charge of +1 a carrier has a wide orbital, which in so small a cell gains up to 0.09 eV too much by exchange with itself, so it may be bound that much less."]}, "run_times": {"this_property": ["Our DFT code, r²SCAN single point (11 atoms, 49 k-points): 6 s on 4 vCPUs (AMD EPYC).", "Our DFT code, HSE06 single point with band energies (11 atoms, 147 k-points, bands at 1 k-point): 1.9 min on 16 vCPUs (AMD EPYC).", "Our DFT code, r²SCAN single point with band energies (11 atoms, 144 k-points, bands at 4 k-points): 11 s on 4 vCPUs (AMD EPYC).", "Our DFT code, r²SCAN DFPT Γ-point phonons, permittivity and Born charges with their ground state (11 atoms, 128 k-points, 512-point k-mesh for the field's response in a reduced basis, 1,536-point k-mesh for the sum of the electric susceptibility): 7.8 min on 16 vCPUs (AMD EPYC).", "pydefect, finite-size charge corrections, 8 runs: 2 to 3 s each on 4 vCPUs (Intel Xeon), summing to 17 s.", "Its runs, timed or not, include those on the perfect crystal, and the semilocal search for the defect's structures."]}}